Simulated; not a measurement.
{"formula": "Y2ScMg3", "space_group": "P4/mmm", "property": "orbital make-up of the electronic states", "method": {"name": "r²SCAN, with Löwdin's projections of the states", "program": "our DFT code", "known_error": "In our tests on 61 crystals, our DFT code and VASP agreed within 0.05 eV on a centre and 1 point on a share nine times in ten, but another choice of orbitals often changes a share by 10 to 60% of itself, and typically moves a centre by 0.1 eV, or by 0.3 for an early metal's d and 0.7 for a metal's p."}, "notes": ["Our DFT code projects the states on free atoms' orbitals, made orthogonal by Löwdin's method, and our own script averages over energy, so counts and shares are approximate.", "A shell's centre is the mean energy of the middle 80% of its filled states, over all its element's atoms, and its marks are the means around their 10% and 90% points. Its count includes its share of the bonds, so a formally empty shell has one too.", "Energies are from the Fermi level, and states are counted down to −17 eV. A shell may have gaps between its marks, so its centre is a mean and needn't be a level. Weight in a distant band can pull a mark far out, and the centre too.", "Densities of states are of both spins, and are converged to about 5%, except beside narrow peaks and in dips. Those at the Fermi level are averaged over about 0.1 eV, so beside a steep edge they take in its tail.", "The rest of the states lies in shells that aren't named, such as most elements' outer s, or in no orbital, as between the atoms. Most metals' empty p shells aren't projected on, so their neighbours' counts and shares take in part of that weight.", "The d shells of Y and Sc are wide enough to take in part of the neighbours' states, so their weight in the filled states and at the Fermi level can be too high."], "caution": "The crystal's structure or ground state is in some doubt; see the notes after the results.", "structure": {"cell": {"a": 3.739, "c": 11.271}, "sites": [["Y", "2g", 0, 0, 0.3266], ["Sc", "1a", 0, 0, 0], ["Mg", "1d", 0.5, 0.5, 0.5], ["Mg", "2h", 0.5, 0.5, 0.1511]], "relaxed_in": "r²SCAN", "starting_structure": "a calculated one from the Alexandria database"}, "values": {"filled_shells": {"Y 4d": {"electrons_per_atom": 2.5, "centre_eV": -1.1, "lower_mark_eV": -2.8, "upper_mark_eV": -0.2}, "Sc 3d": {"electrons_per_atom": 2.0, "centre_eV": -0.88, "lower_mark_eV": -2.5, "upper_mark_eV": -0.1}}, "states_at_the_fermi_level_per_eV_per_atom": 0.93, "mean_states_per_eV_per_atom_in_ranges_from_the_fermi_level": {"−1.5 to 0 eV": 0.83, "−0.3 to 0 eV": 1.12, "0 to 0.3 eV": 0.97, "0 to 1.5 eV": 0.87}, "shares_at_the_fermi_level_percent": {"Y 4d": 49, "Sc 3d": 26, "the rest": 25}, "states_at_the_fermi_level_per_eV_per_atom_of_its_element": {"Y 4d": 1.36, "Sc 3d": 1.46}}, "ground_state": {"method": "r²SCAN", "program": "our DFT code", "energy_above_hull_meV_per_atom": 9, "magnetic_order": "ferromagnetic"}, "notes_on_the_results": {"notes": ["Within 1.5 eV of the Fermi level the density of states, per eV and atom and averaged over about 0.1 eV, is highest (1.35) at the upper end of that range. Within 1.5 eV of the Fermi level it is lowest (0.43) at the lower end of that range.", "The remaining notes are on the crystal's structure and ground state.", "DFT often gives a metal weak moments that the real one lacks, so this one's may not be real."]}, "run_times": {"this_property": ["Our DFT code, r²SCAN single point with density of states (6 atoms, 400 k-points, 1,944-point k-mesh for the density of states, spin-polarised): 32 s on 16 vCPUs (AMD EPYC)."]}}